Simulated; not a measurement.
{"formula": "SrMgRh", "space_group": "I4/mmm", "property": "relaxed structure and formation energy", "method": {"name": "r²SCAN", "program": "dft", "known_error": "On alloys and other crystals with few anions or none in our tests, it missed measured formation enthalpies by 0.05 eV per atom and volumes by 1.5% on average. Its competing phases and elements may have used any of our builds. Put on one zero, their energies agreed within 0.13 meV per atom in nine of ten, but about one magnetic run in fifty ended in another state."}, "notes": ["A learned potential took the relaxation's first steps, and DFT finished it. No distortion of lower symmetry was looked for, except any that an order of spins or orbitals brings, so the crystal may be unstable against one.", "The hull is built from a list of measured and predicted phases of these elements, in the same method. Most of those were relaxed by a learned potential and then loosely by DFT, which in a few left the potential's cell as it was.", "In our tests the cohesive energies of 22 transition metals missed by 0.4 eV per atom on average, and a compound carries its elements' errors in proportion.", "The states at the Fermi level are averaged over about 0.1 eV.", "The formation energy is relative to fcc Sr (ferromagnetic in r²SCAN, unlike the real metal; the moments lower that metal by about 8 meV per Sr atom), hcp Mg and fcc Rh."], "values": {"formation_energy_eV_per_atom": -0.292, "energy_above_hull_meV_per_atom": 46, "cohesive_energy_eV_per_atom": 3.27, "band_gap_eV": 0.0, "states_at_fermi_level_per_eV_per_atom": 0.45, "unenhanced_sommerfeld_coefficient_mJ_per_K2_per_mol_of_atoms": 1.05, "density_g_per_cm3": 4.89, "volume_Å3_per_atom": 24.31, "magnetic_order": "none", "dimensions_of_bonding": 3, "is_polar": false, "nearest_neighbours_Å": {"Mg–Rh": 2.67, "Sr–Rh": 3.22}, "neighbours": {"Sr": "5 Rh (4 at 3.22 and 1 at 3.69 Å), 4 Mg at 3.49 Å and 4 Sr at 3.93 Å", "Mg": "4 Rh at 2.67 Å, 4 Mg at 3.01 Å and 4 Sr at 3.49 Å", "Rh": "4 Mg at 2.67 Å, 5 Sr (4 at 3.22 and 1 at 3.69 Å) and 1 Rh at 3.23 Å"}, "lowest_mixture_of_other_formulas": [{"formula": "Sr6Rh", "space_group": "Pnma", "share_of_atoms": 0.389, "formation_energy_eV_per_atom": -0.149, "structure_is_from": "Alexandria"}, {"formula": "MgRh", "space_group": "Pm-3m", "share_of_atoms": 0.333, "formation_energy_eV_per_atom": -0.467, "structure_is_from": "the Materials Project"}, {"formula": "Mg3Rh2", "space_group": "I4/mmm", "share_of_atoms": 0.278, "formation_energy_eV_per_atom": -0.446, "structure_is_by_analogy": true}], "energy_above_that_mixture_meV_per_atom": 46}, "structure": {"cell": {"a": 4.25, "c": 16.15}, "sites": [["Sr", "4e", 0, 0, 0.1717], ["Mg", "4c", 0, 0.5, 0], ["Rh", "4e", 0, 0, 0.4001]], "relaxed_in": "r²SCAN", "before_relaxation": {"source": "a calculated one from the Alexandria database", "space_group": "I4/mmm", "cell": {"a": 4.283, "c": 16.064}, "sites": [["Sr", "4e", 0, 0, 0.1731], ["Mg", "4c", 0, 0.5, 0], ["Rh", "4e", 0, 0, 0.398]]}}, "notes_on_the_results": {"notes": ["Another structure of this formula, one from Alexandria in space group P4/nmm, lies 16 meV per atom below the crystal. That structure has a formation energy of −0.308 eV per atom and 23.9 Å³ per atom, and is listed with 6 atoms in its primitive cell. On its own mesh of k-points, that structure's gap is zero in r²SCAN.", "No lower state came from starting with parallel or opposed spins."]}, "run_times": {"relaxation_and_ground_state": ["The learned potential PET-MAD, first guess at the structure, which DFT may not use (6 atoms): 11 s on 4 vCPUs (Intel Xeon).", "r²SCAN single point, 11 runs: from 7 s (6 atoms, 243 k-points, light settings) to 22 s (12 atoms, 128 k-points, spin-polarised, light settings) on 4 vCPUs (Intel Xeon), summing to 2.5 min.", "r²SCAN single point, 2 runs (12 atoms, 144 k-points, spin-polarised, light settings): 10 to 18 s each on 16 vCPUs (Intel Xeon).", "r²SCAN relaxation (6 atoms, 243 k-points, 5 steps): 14 s on 4 vCPUs (Intel Xeon).", "r²SCAN relaxation (6 atoms, 576 k-points, 5 steps): 13 s on 16 vCPUs (Intel Xeon).", "r²SCAN single point with band energies (6 atoms, 400 k-points, bands at 157 k-points): 21 s on 4 vCPUs (Intel Xeon).", "Together these used 24 vCPU-minutes."]}}